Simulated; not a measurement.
{"formula": "C9H7FO4", "space_group": "P-1", "property": "electric field gradients and quadrupole couplings", "method": {"name": "r²SCAN+rVV10", "program": "dft", "known_error": "In our tests on 74 crystals, 83 quadrupole couplings of various elements lay typically 10% from the measured ones, and within 25% four times in five, though small ones can be far off."}, "notes": ["The gradients are for atoms at rest. Vzz is the tensor's principal value of largest size. A coupling is the size of eQVzz/h, for the isotope's tabulated quadrupole moment Q (Stone, IAEA, INDC(NDS)-0833, 2021). A site's number counts its element's sites in the structure's order.", "Our tests had no ²H. Where water or a CH₃, NH₃ or NH₄ group turns, a measured coupling is an average, and can be far smaller.", "The remaining notes are on the crystal's structure and ground state.", "In a crystal of molecules, the gap in r²SCAN+rVV10 was typically 35 to 45% narrower than by G₀W₀ in our tests."], "caution": "Some of these results are doubtful; see the notes after them.", "structure": {"cell": {"a": 7.385, "b": 7.102, "c": 8.171, "alpha": 98.04, "beta": 107.69, "gamma": 98.57}, "sites": [["C", "2i", -0.0056, 0.4435, 0.2785], ["C", "2i", 0.0605, 0.7027, 0.8715], ["C", "2i", 0.0759, 0.2759, 0.0441], ["C", "2i", 0.1778, 0.5603, 0.3427], ["C", "2i", 0.255, 0.8301, 0.9326], ["C", "2i", 0.2605, 0.3897, 0.1064], ["C", "2i", 0.2639, 0.0939, 0.468], ["C", "2i", 0.3116, 0.5325, 0.2568], ["C", "2i", 0.49, 0.3447, 0.682], ["H", "2i", 0.1124, 0.5336, 0.6591], ["H", "2i", 0.152, 0.1807, 0.4455], ["H", "2i", 0.2183, 0.6732, 0.4582], ["H", "2i", 0.2575, 0.0048, 0.3466], ["H", "2i", 0.2485, 0.0063, 0.5642], ["H", "2i", 0.3609, 0.3703, 0.0357], ["H", "2i", 0.4675, 0.9257, 0.8579], ["O", "2i", 0.3371, 0.8324, 0.8107], ["O", "2i", 0.3322, 0.9256, 0.0828], ["O", "2i", 0.3742, 0.3562, 0.7595], ["O", "2i", 0.4531, 0.2199, 0.5323], ["F", "2i", 0.0312, 0.1404, 0.899]], "relaxed_in": "r²SCAN+rVV10", "starting_structure": "a measured one from the Crystallography Open Database"}, "values": {"sites": {"C1": {"Vzz_1e21_V_per_m2": 3.39, "asymmetry": 0.28}, "C2": {"Vzz_1e21_V_per_m2": 1.52, "asymmetry": 0.86}, "C3": {"Vzz_1e21_V_per_m2": -4.32, "asymmetry": 0.68}, "C4": {"Vzz_1e21_V_per_m2": 2.94, "asymmetry": 0.14}, "C5": {"Vzz_1e21_V_per_m2": 3.54, "asymmetry": 0.78}, "C6": {"Vzz_1e21_V_per_m2": 2.85, "asymmetry": 0.27}, "C7": {"Vzz_1e21_V_per_m2": 5.2, "asymmetry": 0.12}, "C8": {"Vzz_1e21_V_per_m2": 2.61, "asymmetry": 0.52}, "C9": {"Vzz_1e21_V_per_m2": 3.24, "asymmetry": 1.0}, "H1": {"Vzz_1e21_V_per_m2": 2.86, "asymmetry": 0.06, "isotope": "2H", "quadrupole_coupling_size_MHz": 0.198, "highest_NQR_line_MHz": 0.151}, "H2": {"Vzz_1e21_V_per_m2": 2.76, "asymmetry": 0.1, "isotope": "2H", "quadrupole_coupling_size_MHz": 0.191, "highest_NQR_line_MHz": 0.148}, "H3": {"Vzz_1e21_V_per_m2": 2.86, "asymmetry": 0.06, "isotope": "2H", "quadrupole_coupling_size_MHz": 0.198, "highest_NQR_line_MHz": 0.151}, "H4": {"Vzz_1e21_V_per_m2": 2.73, "asymmetry": 0.09, "isotope": "2H", "quadrupole_coupling_size_MHz": 0.189, "highest_NQR_line_MHz": 0.146}, "H5": {"Vzz_1e21_V_per_m2": 2.73, "asymmetry": 0.1, "isotope": "2H", "quadrupole_coupling_size_MHz": 0.189, "highest_NQR_line_MHz": 0.146}, "H6": {"Vzz_1e21_V_per_m2": 2.79, "asymmetry": 0.05, "isotope": "2H", "quadrupole_coupling_size_MHz": 0.193, "highest_NQR_line_MHz": 0.147}, "H7": {"Vzz_1e21_V_per_m2": 2.26, "asymmetry": 0.16, "isotope": "2H", "quadrupole_coupling_size_MHz": 0.156, "highest_NQR_line_MHz": 0.123}, "O1": {"Vzz_1e21_V_per_m2": 12.5, "asymmetry": 0.15, "Vzz_axis": "at 46° to the line to its nearest atom, an H", "isotope": "17O", "quadrupole_coupling_size_MHz": 7.74, "highest_NQR_line_MHz": 2.31}, "O2": {"Vzz_1e21_V_per_m2": -13.3, "asymmetry": 0.38, "Vzz_axis": "at 86° to its shortest bond (to C)", "isotope": "17O", "quadrupole_coupling_size_MHz": 8.23, "highest_NQR_line_MHz": 2.41}, "O3": {"Vzz_1e21_V_per_m2": -14.9, "asymmetry": 0.01, "Vzz_axis": "at 89° to its shortest bond (to C)", "isotope": "17O", "quadrupole_coupling_size_MHz": 9.22, "highest_NQR_line_MHz": 2.77}, "O4": {"Vzz_1e21_V_per_m2": 15.3, "asymmetry": 0.34, "Vzz_axis": "at 34° to its shortest bond (to C)", "isotope": "17O", "quadrupole_coupling_size_MHz": 9.48, "highest_NQR_line_MHz": 2.78}, "F": {"Vzz_1e21_V_per_m2": 27.8, "asymmetry": 0.24}}}, "ground_state": {"method": "r²SCAN+rVV10", "program": "dft", "energy_above_hull_meV_per_atom": 225, "magnetic_order": "none"}, "notes_on_the_results": {"notes": ["By Löwdin's projections, O2's p orbital along the axis of Vzz holds 1.80 electrons, and the two across it 1.49 each on average; O3's p orbital along the axis of Vzz holds 1.82 electrons, and the two across it 1.47 each on average; O4's p orbital along the axis of Vzz holds 1.28 electrons, and the two across it 1.70 each on average. These counts move charge from anions to cations, so they compare only between sites with like neighbours, and to about 0.03 electron. In our tests such counts followed large changes of a gradient, but not always those of about 10%.", "Where the asymmetry is near 1, Vzz's sign and axis say little.", "The remaining notes are on the crystal's structure and ground state.", "Its volume ends 11% smaller and its cell's b ends 6% shorter than in the measured structure from which it began. The calculation leaves out thermal and zero-point expansion."]}, "run_times": {"this_property": ["r²SCAN+rVV10 single point with electric field gradients (42 atoms, 120 k-points): 18 s on 16 vCPUs (AMD EPYC).", "r²SCAN+rVV10 single point (42 atoms, 120 k-points): 29 s on 16 vCPUs (AMD EPYC).", "Together these used 13 vCPU-minutes."]}}